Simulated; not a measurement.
{"property": "core-level binding energies and their shifts (XPS)", "surface": "amorphous Al₂O₃ with 7.2 OH per nm²", "species": "imidazole (imidazole), adsorbed whole. 1 of its N is bonded to 1 Al of the surface.", "structure_from": "r²SCAN+rVV10 in our DFT code relaxed it, after a search with a learned potential. It's the lowest structure found in which the adsorbate stays whole, and its reactions, which may lead lower, weren't searched for. In that functional it lies at -1.55 eV from the clean slab and the free adsorbate.", "series": ["Core levels after adsorption of aromatic rings on amorphous Al₂O₃ with 7.2 OH per nm², changing the ring", "Core levels after adsorption of imidazole on hydroxylated amorphous oxides, changing the oxide"], "slab": "The slab was cut from a glass that the learned potential PET-MAD-S 1.6 quenched from the melt, and that r²SCAN+rVV10 relaxed to zero stress. Its lower part is held, and carries three split water molecules. That potential placed the water, and annealed the slab, and r²SCAN+rVV10 then chose among several forms. Here its cell has 36 Al, 61 O, 18 H, 3 C and 2 N in all, on 1.11 nm², which makes 0.90 of the added species per nm². This is one patch of 1.1 nm² of one glass, whose sites differ from each other and from other patches'. The clean face is metastable, as a rearranged form of a slab of 111 atoms lies about 1.0 eV lower in r²SCAN+rVV10.", "definition": "A binding energy is the energy that takes one electron out of that atom's core shell, with the other electrons relaxed and the nuclei held, as in the main line of an X-ray photoelectron spectrum (XPS). It counts from the clean face's vacuum level, with the substrate's own lines held where they are on the clean face, as spectra are aligned in practice. A measured spectrum counts from the sample's Fermi level, and so lies several eV lower, so it's the distances between the lines here, the substrate's included, that compare with one. A shift is this line less the other, so that a positive one is a higher binding energy. Its initial-state part is the change in the depth of the shell's Kohn–Sham level without a hole, and its final-state part is the rest, which is negative where the hole is better screened. Satellites, multiplets and vibrations are left out.", "method": "Plane-wave PAW DFT in VASP 6.6.1, in r²SCAN, HSE06 and PBEsol, all on that one structure, with a cutoff of 450 eV, real-space projectors, Gaussian smearing of 0.05 eV, the Γ point, and the Coulomb kernel cut off across the vacuum. The PAW files are Al_GW, O, H, C and N_GW. Each energy is the difference of two self-consistent total energies, with and without the hole (ΔSCF). The hole is spherical and has no spin, and the rest of the core is frozen. The runs have no spin. The electron leaves the slab. Our own classical correction turns the thin slab, with a hole in every cell, into a thick solid with one hole. It treats the hole as a charge in a layered dielectric (after Komsa and Pasquarello, Phys. Rev. Lett. 110, 095505, 2013), whose permittivity is the slab's own answer to a field in r²SCAN. With a hole the bands' fillings are held, with few or no empty bands, so VASP's warnings of too few bands and of their order are expected. The energy is minimised until a step gains under 3 meV, or for at most 16 steps (twice, if those still gain over 30), in PBEsol from the ground state's orbitals, and then in each other functional from the last one's. That aims at the state which grows out of the ground state, though where the hole pulls an empty level down, electrons can drift into it. Charges are Bader's, from critic2, and count the hole's own. They're only a rough guide to a shift, since a hole makes its atom's basin swell, and the border between two atoms of one element moves easily. So a species' gain of Bader electrons overstates what the hole draws from the slab, most of all where its atom is bonded to the surface. A bond here is a distance within about 0.4 Å of the sum of two covalent radii.", "scale": "The calculation gives only differences, so each functional is made to match one measured line of each element, which no shift depends on: N 1s at 405.52 eV in NH3 gas (as given by Jana and Herbert, 2023); C 1s at 290.84 eV in CH4 gas (as given by Wang and Chong, 2025); Al 2p3/2 at 72.7 eV from the Fermi level in aluminium (as given by Preobrajenski et al., 2021), with HSE06 made to match r²SCAN on AlCl3 gas instead; O 1s at 539.9 eV in H2O gas (as given by Ozaki et al., 2016). ", "known_errors": "Our lab check was on OH, water and small molecules on oxides, half of them on TiO₂. r²SCAN missed 14 measured shifts between two lines of one element in one sample by 0.30 eV on average, or 11% of their mean size (HSE06 by 0.31 eV and PBEsol by 0.29 eV), and by 1.1 at most, and had the right sign in 14 of the 14 of 0.2 eV or more. It missed 4 distances between lines of unlike elements by 0.34 eV on average, or 0.16% (HSE06 by 0.26 eV and PBEsol by 0.53 eV), and by 0.5 at most. That met our own marks. The scale of Al is set in a metallic crystal, and carries over to other materials less well. On such scales r²SCAN's binding energies of gases were off from measurements by -0.1 to +0.1 eV for Sn, -1.2 to -0.3 eV for Ti, -1.1 to -0.3 eV for Cr, +0.3 to +0.4 eV for Fe and +0.2 to +0.9 eV for Co (at most 0.3%), and no other element was tested. A distance between such a line and another element's has that error too, and shifts between like compounds should be surer. On the molecules by which we chose the PAW files, r²SCAN's shifts differed on average from those of all-electron PySCF, whose whole core relaxes, by 0.04 eV for N (1%; 8 molecules; 0.02 eV in the final-state part alone), 0.05 eV for C (1%; 10 molecules; 0.03 eV in the final-state part alone), 0.15 eV for Al (6%; 6 molecules; 0.09 eV in the final-state part alone) and 0.03 eV for O (2%; 8 molecules; 0.05 eV in the final-state part alone). In tests on a few insulators and semiconductors, a line moved by 0.03 eV on average and 0.16 at most with the holes twice as far apart, at the same coverage (21 holes, in PBEsol); by 0.03 eV on average and 0.10 at most with a thicker slab (9 holes, in PBEsol); by 0.01 eV on average and 0.08 at most with a finer k-mesh (15 holes, in PBEsol); by 0.03 eV on average and 0.13 at most with a cutoff of 600 eV and exact projectors (9 holes, in r²SCAN). Between our thin slabs of one compound, the distance of the substrate's own lines from each other varies by up to about 0.4 eV (0.7 in SrTiO₃). No shift of a surface species from a free molecule was checked against measurements, and such a one also has the error of the face's vacuum level. The lines are for this coverage, and include the field of the species in the other cells. In three PBEsol tests outside metals, a quarter of the coverage moved a line by 0.14 to 0.37 eV, or 14 to 27% of the species' change to the vacuum level. A line also depends on its structure: bonds 0.02 Å shorter moved one molecule's Hf 4f by 0.22 eV.", "substrate": {"about": "Its own lines are of a hole on one atom near the clean slab's middle, which is only 5 Å under its outermost atoms, moved by their initial-state shifts to the mean of that element's atoms there.", "binding_energy_eV": {"Al 2p3/2": {"r²SCAN": 79.2, "HSE06": 79.16, "PBEsol": 78.93}, "O 1s": {"r²SCAN": 536.03, "HSE06": 535.99, "PBEsol": 536.04}}, "standard_deviation_of_those_atoms'_levels_in_r²SCAN_eV": {"Al": 0.38, "O": 0.44}, "electronic_permittivity_in_the_slab's_middle_in_r²SCAN": 2.8, "change_of_the_vacuum_level_from_the_clean_face's_in_r²SCAN_eV": -1.28}, "lines": [{"line": "N 1s", "atom": "N1", "which_is": "N in imidazole, bonded to 2 C, and to Al of the surface", "atoms_like_it_with_itself": 1, "bond_lengths_ang": {"C": [1.32, 1.38], "surface Al": [2.0]}, "height_over_the_clean_face's_outermost_heavy_atom_ang": 0.0, "binding_energy_eV": {"r²SCAN": 405.48, "HSE06": 405.55, "PBEsol": 405.52}, "shifts": [{"from": "free imidazole's N bonded to 2 C", "eV": {"r²SCAN": 1.15, "HSE06": 1.16, "PBEsol": 1.07}, "initial-state_part_in_r²SCAN_eV": 2.17, "final-state_part_in_r²SCAN_eV": -1.02}], "in_r²SCAN": {"bader_charge_without_and_with_the_hole_e": [-1.42, -1.24], "species'_gain_of_bader_electrons_with_the_hole": 0.1, "correction_for_the_hole's_images_already_included_eV": 3.11}}, {"line": "C 1s", "atom": "C2", "which_is": "C in imidazole, bonded to H and 2 N", "atoms_like_it_with_itself": 1, "bond_lengths_ang": {"H": [1.08], "N": [1.32, 1.35]}, "height_over_the_clean_face's_outermost_heavy_atom_ang": 0.5, "binding_energy_eV": {"r²SCAN": 292.49, "HSE06": 292.63, "PBEsol": 292.41}, "shifts": [{"from": "free imidazole's C bonded to H and 2 N", "eV": {"r²SCAN": 0.57, "HSE06": 0.63, "PBEsol": 0.46}, "initial-state_part_in_r²SCAN_eV": 1.62, "final-state_part_in_r²SCAN_eV": -1.05}], "in_r²SCAN": {"bader_charge_without_and_with_the_hole_e": [1.04, -0.16], "species'_gain_of_bader_electrons_with_the_hole": 0.13, "correction_for_the_hole's_images_already_included_eV": 3.12}}, {"line": "N 1s", "atom": "N3", "which_is": "N in imidazole, bonded to H and 2 C", "atoms_like_it_with_itself": 1, "bond_lengths_ang": {"H": [1.01], "C": [1.35, 1.38]}, "height_over_the_clean_face's_outermost_heavy_atom_ang": 1.8, "binding_energy_eV": {"r²SCAN": 407.42, "HSE06": 407.47, "PBEsol": 407.38}, "shifts": [{"from": "free imidazole's N bonded to H and 2 C", "eV": {"r²SCAN": 0.68, "HSE06": 0.71, "PBEsol": 0.58}, "initial-state_part_in_r²SCAN_eV": 1.53, "final-state_part_in_r²SCAN_eV": -0.85}], "in_r²SCAN": {"bader_charge_without_and_with_the_hole_e": [-1.33, -1.24], "species'_gain_of_bader_electrons_with_the_hole": 0.1, "correction_for_the_hole's_images_already_included_eV": 3.2}}, {"line": "C 1s", "atom": "C4", "which_is": "C in imidazole, bonded to H, C and N", "atoms_like_it_with_itself": 1, "bond_lengths_ang": {"H": [1.08], "C": [1.36], "N": [1.38]}, "height_over_the_clean_face's_outermost_heavy_atom_ang": 1.0, "binding_energy_eV": {"r²SCAN": 291.47, "HSE06": 291.55, "PBEsol": 291.45}, "shifts": [{"from": "free imidazole's C bonded to H, C and N (the one at 290.84 eV in r²SCAN, 1.37 and 1.37 Å from its heavy neighbours)", "eV": {"r²SCAN": 0.63, "HSE06": 0.66, "PBEsol": 0.53}, "initial-state_part_in_r²SCAN_eV": 1.56, "final-state_part_in_r²SCAN_eV": -0.93}], "in_r²SCAN": {"bader_charge_without_and_with_the_hole_e": [0.46, -0.76], "species'_gain_of_bader_electrons_with_the_hole": 0.09, "correction_for_the_hole's_images_already_included_eV": 3.17}}, {"line": "C 1s", "atom": "C5", "which_is": "C in imidazole, bonded to H, C and N", "atoms_like_it_with_itself": 1, "bond_lengths_ang": {"H": [1.07], "C": [1.36], "N": [1.38]}, "height_over_the_clean_face's_outermost_heavy_atom_ang": 2.2, "binding_energy_eV": {"r²SCAN": 291.9, "HSE06": 291.97, "PBEsol": 291.9}, "shifts": [{"from": "free imidazole's C bonded to H, C and N (the one at 291.27 eV in r²SCAN, 1.37 and 1.37 Å from its heavy neighbours)", "eV": {"r²SCAN": 0.63, "HSE06": 0.65, "PBEsol": 0.53}, "initial-state_part_in_r²SCAN_eV": 1.48, "final-state_part_in_r²SCAN_eV": -0.85}], "in_r²SCAN": {"bader_charge_without_and_with_the_hole_e": [0.36, -0.76], "species'_gain_of_bader_electrons_with_the_hole": 0.08, "correction_for_the_hole's_images_already_included_eV": 3.22}}, {"line": "Al 2p3/2", "atom": "Al6", "which_is": "surface Al bonded to 5 O, and to N of the species", "atoms_like_it_with_itself": 1, "bond_lengths_ang": {"O": [1.83, 1.88, 1.9, 1.96, 2.16], "species N": [2.0]}, "height_over_the_clean_face's_outermost_heavy_atom_ang": -1.9, "binding_energy_eV": {"r²SCAN": 79.66, "HSE06": 79.63, "PBEsol": 79.37}, "shifts": [{"from": "the substrate's own line", "eV": {"r²SCAN": 0.46, "HSE06": 0.47, "PBEsol": 0.44}, "initial-state_part_in_r²SCAN_eV": 0.39, "final-state_part_in_r²SCAN_eV": 0.07}], "in_r²SCAN": {"bader_charge_without_and_with_the_hole_e": [2.52, 2.95], "correction_for_the_hole's_images_already_included_eV": 2.8}}], "agreement_of_the_functionals": {"shifts_whose_sign_they_agree_on": 6, "shifts_whose_sign_they_disagree_on": 0, "their_mean_span": "0.11 eV, or 16% of the shifts' mean size"}, "clean_face's_top_atoms'_binding_energies_in_r²SCAN_eV": ["Al bonded to 5 O, 1.4 Å deep: 79.40", "Al bonded to 5 O, 3.2 Å deep: 79.84", "Al bonded to 6 O, 2.8 Å deep: 79.67", "Al bonded to 4 O, 3.0 Å deep: 79.31"], "structure": {"about": "In Å, with z along the outward normal. The atoms with lines are numbered, and the rest of the species and the slab's nearest atoms follow.", "cell_ang": [[10.363, 0.0, 0.0], [-0.074, 10.699, 0.0], [0.0, 0.0, 25.0]], "atoms": ["N1 0.00 0.00 0.00", "C2 -0.94 0.79 0.49", "N3 -1.10 0.54 1.80", "C4 0.46 -0.78 1.03", "C5 -0.23 -0.46 2.17", "Al6 0.67 -0.03 -1.88", "H 1.25 -1.50 0.89", "H -0.17 -0.83 3.17", "H -1.76 1.01 2.40", "H -1.50 1.54 -0.06", "O 1.72 -1.52 -1.89", "O 2.03 1.14 -1.35", "O -0.89 -0.98 -2.40", "O -0.46 1.49 -2.43", "O 1.68 0.29 -3.76", "H 1.77 1.98 -0.93", "O 3.12 -3.15 0.06", "O -3.79 2.86 -0.59", "Al -1.77 0.45 -2.98", "H -4.18 2.18 -0.05", "Al 2.66 -1.29 -3.47", "Al 3.04 1.35 -2.86", "H 3.89 -2.59 0.14", "Al 2.25 -3.16 -1.43", "O -3.42 0.88 -2.43", "H -0.18 -3.77 -0.72", "Al -0.88 -2.32 -3.54", "O 0.69 -4.11 -0.95", "Al 0.15 2.80 -3.41", "O 0.77 -2.54 -4.09", "O 3.99 -0.18 -2.77", "O 1.90 2.99 -3.32", "H -3.04 4.44 -1.42"]}, "run_times": ["the ground state of a slab in VASP, in PBEsol and then r²SCAN and then HSE06, with its answer to a field (120 atoms): 875 s on 16 vCPUs (AMD EPYC).", "a core hole of a slab in VASP, in PBEsol and then r²SCAN and then HSE06, 6 runs (120 atoms): 366 to 639 s each on 16 vCPUs (AMD EPYC, Intel Xeon)."]}